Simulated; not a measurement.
{"material": "amorphous LaScO₃ on Si", "family": "amorphous insulators on silicon, germanium and other cubic channels", "design": {"channel": "Si", "host": "La", "guest": "Sc", "share": 0.5, "nitrogen": 0}, "what": "band alignment of amorphous LaScO₃ and Si(001), as the mean of 10 stacks", "method": "A stack is periodic, with two abrupt interfaces on Si(001), and has no native oxide, interlayer, hydrogen or fixed charge. The insulator has just enough extra anions to take the electrons of the faces' cut bonds. The insulator was melted and quenched between the faces by the learned potential PET-MAD, with every mass set to 25 u, under restraints that keep the channel whole, its back bonds free of anions, the anions apart and the film unpolarised. Then r²SCAN relaxed it for up to about eight steps at one k-point, with the channel's inner planes held, and lined up the two sides by the potentials at their atoms. The insulator's edges are medians over 6 cells of the glass alone, which PET-MAD quenched and r²SCAN relaxed. They are from PBE0 with 1/ε∞ of exact exchange, in one snapshot of PET-MAD's zero-point and 300 K vibrations. The channel's edges are HSE06's at r²SCAN's lattice, with the valence edge raised as spin–orbit coupling raises r²SCAN's. The code is our DFT code, but for the channel's lattice and spin–orbit shift and the glass's ε∞, which are VASP's. The optical permittivity is from r²SCAN in VASP.", "check_against_measurements": {"summary": "This method failed its check, against internal photoemission from one group on 12 channels and photoemission from seven groups on silicon. Between channels, a change in the insulator's conduction edge over the channel's valence edge was 0.68 eV off (root mean square), where 0.5 was allowed and predicting no change gives 0.70. A change of insulator was 0.69 eV off for electrons, against 0.64, and 0.87 for holes, against 0.92. Without silica, both were about twice as far off as predicting no change. Against internal photoemission, the conduction edges of insulators other than silica lay 0.5 eV too low on silicon, on average, and 0.5 eV too high on germanium. Barriers for holes were 0.7 eV too high on average, and Al₂O₃'s and HfO₂'s on silicon 0.9 to 2.3 eV too high. Nine of the alloy channels weren't compared, SiGe among them. The channel's gap, which the barrier for electrons subtracts, is unchecked, as are the density, the permittivity and the bonds.", "properties": {}}, "caveats": ["The potential feels no long-range field, and it sets where the ions near the interface end up, and so the interface's dipole. Melting eight pairs again in r²SCAN moved their mean barriers by up to 0.7 eV, and the standard errors leave that out.", "A stack has a gap if r²SCAN gives it over 0.3 eV at its one k-point. The others are averaged in, and the mean is unsound if they are the majority.", "By our own rule, a cell is partly crystallised if its cations' strongest Bragg peak is over half a perfect crystal's. Glassy ones have 0.15 to 0.4 of it, and some lie between.", "The hybrid's gaps of these glasses can miss those of real films by about 2 eV either way. Silica's is 9.9 eV against a measured 8.9 (Afanas'ev and Stesmans, 2000)."], "against_photoemission": "In this design's mean, the insulator's conduction edge over the channel's valence edge is 0.22 eV below one group's measured value, and the barrier for holes is within 0.1 eV of what follows from that group's gap of the insulator.", "percent_of_stacks_with_a_gap": 100.0, "channel_gap_ev": 1.117, "values": {"electron_barrier_ev": 1.762, "hole_barrier_ev": 2.578, "insulator_gap_ev": 5.457, "density_g_cm3": 5.05, "optical_permittivity": 4.164}, "standard_errors_of_sampling": {"electron_barrier_ev": 0.082, "hole_barrier_ev": 0.053, "insulator_gap_ev": 0.055, "density_g_cm3": 0.057, "optical_permittivity": 0.042}, "standard_deviation_between_stacks_ev": 0.137, "with_the_glass_edges_from": {"r2scan": {"electron_barrier_ev": 1.103, "hole_barrier_ev": 1.666}, "hse06": {"electron_barrier_ev": 1.481, "hole_barrier_ev": 2.33}, "dielectric_dependent_pbe0_at_rest": {"electron_barrier_ev": 1.799, "hole_barrier_ev": 2.654}}, "partly_crystallised_but_counted_with_the_rest": {"stacks": "0 of 10", "cells_of_the_glass": "0 of 6"}, "definitions": "The barrier for holes is the channel's valence edge less the insulator's, and that for electrons is the insulator's conduction edge less the channel's. By our own rule, the glass's valence edge passes over one filled level for every 20 anions, which in oxides usually puts it 0.2 to 0.7 eV under the highest, and with nitrogen can put it further. Its conduction edge passes over up to as many empty levels that are spread over fewer than ten atoms.", "run_times": ["r²SCAN and HSE06 on the channel's crystal in our DFT code (8 atoms): 26 s on 16 vCPUs (Intel Xeon).", "melt, quench and vibrations of the glass with PET-MAD, 6 runs (100 atoms): 2,043 to 2,118 s each on 4 vCPUs (AMD EPYC).", "r²SCAN relaxation of the glass in our DFT code, 6 runs (100 atoms): 109 to 695 s each on 16 vCPUs (AMD EPYC, Intel Xeon).", "levels of the glass in our DFT code, once with HSE06 and twice with dielectric-dependent PBE0, 6 runs (100 atoms): 292 to 590 s each on 16 vCPUs (AMD EPYC, Intel Xeon).", "melt and quench of the insulator on the channel with PET-MAD, 10 runs (214 atoms): 455 to 1,209 s each on 16 vCPUs (AMD EPYC, Intel Xeon).", "r²SCAN relaxation of the stack in our DFT code, 10 runs (214 atoms): 122 to 352 s each on 16 vCPUs (AMD EPYC, Intel Xeon)."]}